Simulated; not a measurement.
{"formula": "K2BeCl4", "space_group": "P2_1/m", "property": "orbital make-up of the electronic states", "method": {"name": "r²SCAN+rVV10, with Löwdin's projections of the states", "program": "our DFT code", "known_error": "In our tests on 61 crystals, our DFT code and VASP agreed within 0.05 eV on a centre and 1 point on a share nine times in ten, but another choice of orbitals often changes a share by 10 to 60% of itself, and typically moves a centre by 0.1 eV, or by 0.3 for an early metal's d and 0.7 for a metal's p."}, "notes": ["Our DFT code projects the states on free atoms' orbitals, made orthogonal by Löwdin's method, and our own script averages over energy, so counts and shares are approximate.", "A shell's centre is the mean energy of the middle 80% of its filled states, over all its element's atoms, and its marks are the means around their 10% and 90% points. Its count includes its share of the bonds, so a formally empty shell has one too.", "Energies are from the valence-band top, and states are counted down to −17 eV. A shell may have gaps between its marks, so its centre is a mean and needn't be a level. Weight in a distant band can pull a mark far out, and the centre too.", "The shares of the highest filled and the lowest empty state are means over any states that are degenerate with them. Those within 0.3 eV can differ, since a flatter band nearby can outweigh that state.", "The remaining notes are on the crystal's structure and ground state.", "The gap of a halide in r²SCAN+rVV10 is typically 25 to 35% too narrow, by our tests."], "caution": "Some of these results are doubtful; see the notes after them.", "values": {"filled_shells": {"K 3p": {"electrons_per_atom": 6.0, "centre_eV": -11.15, "lower_mark_eV": -11.3, "upper_mark_eV": -11.0}, "Cl 3p": {"electrons_per_atom": 5.6, "centre_eV": -1.16, "lower_mark_eV": -2.8, "upper_mark_eV": -0.2}}, "shares_within_0.3_eV_of_the_valence_band_top_percent": {"Cl 3p": 99, "the rest": 1}, "shares_within_0.3_eV_of_the_conduction_band_bottom_percent": {"Cl 3p": 2, "the rest": 98}, "shares_of_the_highest_filled_state_percent": {"Cl 3p": 99, "the rest": 1}, "shares_of_the_lowest_empty_state_percent": {"the rest": 100}}, "structure": {"cell": {"a": 6.373, "b": 6.702, "c": 8.732, "beta": 109.7}, "sites": [["K", "2e", 0.1764, 0.25, 0.4077], ["K", "2e", 0.3053, 0.25, 0.9679], ["Be", "2e", 0.6892, 0.25, 0.7787], ["Cl", "2e", 0.847, 0.25, 0.0274], ["Cl", "2e", 0.9078, 0.25, 0.6557], ["Cl", "4f", 0.5092, 0.5072, 0.2803]], "relaxed_in": "r²SCAN+rVV10", "starting_structure": "a calculated one from the Open Quantum Materials Database"}, "ground_state": {"method": "r²SCAN+rVV10", "program": "our DFT code", "energy_above_hull_meV_per_atom": 0, "magnetic_order": "none"}, "notes_on_the_results": {"notes": ["The highest energy at which K 3p holds most of the states is −10.89 eV, and the next band begins 7.20 eV above that.", "The rest of the states lies in shells that aren't named, such as most elements' outer s, or in no orbital, as between the atoms. At the conduction-band bottom it is so large that the named shells are a poor description. Most metals' empty p shells aren't projected on, so their neighbours' counts and shares take in part of that weight."]}, "run_times": {"this_property": ["Our DFT code, r²SCAN+rVV10 single point with density of states (14 atoms, 60 k-points, 630-point k-mesh for the density of states): 41 s on 16 vCPUs (Intel Xeon)."]}}